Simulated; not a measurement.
{"property": "core-level binding energies and their shifts (XPS)", "surface": "bare W(110)", "species": "What this step leaves on the surface.", "step": "Dissociative adsorption, on bare W(110): Ta(NMe₂)₅ dissociates at its bond to NMe₂", "equation": "Ta(NMe₂)₅ → Ta(NMe₂)₄* + NMe₂*", "notation": "A star marks what is bound to the surface. NMe₂ is dimethylamido.", "molecules": ["Ta(NMe₂)₅, pentakis(dimethylamido)tantalum (PDMAT)"], "structure_from": "r²SCAN+rVV10 in our DFT code relaxed it, after a search with a learned potential. In that functional the step's energy is -4.71 eV, where a negative one is downhill. That doesn't show that the step occurs, and the product may have lower forms.", "series": ["Core levels after a step on several surfaces: Ta(NMe₂)₅ dissociates at its bond to NMe₂, changing the surface", "Core levels after a step on bare W(110): TaL₅ dissociates at its bond to L, changing the ligand L"], "slab": "The slab was cut from the bulk crystal, with 4 atomic layers. The lowest 2 are held at the bulk's places. Here its cell has 64 W, Ta, 10 C, 5 N and 30 H in all, on 1.13 nm², which makes 0.88 of the added species per nm².", "definition": "A binding energy is the energy that takes one electron out of that atom's core shell, with the other electrons relaxed and the nuclei held, as in the main line of an X-ray photoelectron spectrum (XPS). It counts from the Fermi level. For a shift from a gas, the clean face's work function is added. A shift is this line less the other, so that a positive one is a higher binding energy. Its initial-state part is the change in the depth of the shell's Kohn–Sham level without a hole, and its final-state part is the rest, which is negative where the hole is better screened. Satellites, multiplets and vibrations are left out.", "method": "Plane-wave PAW DFT in VASP 6.6.1, in r²SCAN, RPBE and PBEsol, all on that one structure, with a cutoff of 450 eV, real-space projectors, Gaussian smearing of 0.15 eV, a Γ-centred 3×3 mesh, and the Coulomb kernel cut off across the vacuum. The PAW files are W_sv_GW, Ta_pv, C, N_GW and H. Each energy is the difference of two self-consistent total energies, with and without the hole (ΔSCF). The hole is spherical and has no spin, and the rest of the core is frozen. The runs have no spin. The electron goes to the Fermi level. Our own classical correction, for a charge and its mirror image with the calculated dipole, takes out the repulsion of the hole's periodic images. Charges are Bader's, from critic2, and count the hole's own. They're only a rough guide to a shift, since a hole makes its atom's basin swell, and the border between two atoms of one element moves easily. So a species' gain of Bader electrons overstates what the hole draws from the slab, most of all where its atom is bonded to the surface. A bond here is a distance within about 0.4 Å of the sum of two covalent radii.", "scale": "The calculation gives only differences, so each functional is made to match one measured line of each element, which no shift depends on: Ta 4f7/2 at 21.6 eV from the Fermi level in tantalum (as given by the X-Ray Data Booklet); N 1s at 405.52 eV in NH3 gas (as given by Jana and Herbert, 2023); C 1s at 290.84 eV in CH4 gas (as given by Wang and Chong, 2025); W 4f7/2 at 31.4 eV from the Fermi level in tungsten (as given by the X-Ray Data Booklet).", "known_errors": "Our lab check was on faces of metals, clean and with atoms or small molecules. r²SCAN missed 19 measured shifts of the substrate's own top atoms by 0.07 eV on average, or 20% of their mean size (RPBE by 0.06 eV and PBEsol by 0.06 eV), and by 0.1 at most, and had the right sign in 15 of the 15 of 0.2 eV or more. It missed 34 binding energies by 0.20 eV on average, or 0.05% (RPBE by 0.26 eV and PBEsol by 0.27 eV), and by 0.7 at most. In a change of those from one species or surface to another it missed by 0.29 eV, or 23% of the changes' mean size. That met our own marks. It had no case like this one, with such a species on this sort of substrate, so these values' errors may be larger. A transition metal's own line in a compound is less sure: r²SCAN missed 6 measured shifts of Ti, Cr, Fe and Co between gases by 0.45 eV on average, or 18% (HSE06 by 0.30 eV). The scale of Ta is set in a metallic crystal, and carries over to other materials less well. On such scales r²SCAN's binding energies of gases were off from measurements by -0.1 to +0.1 eV for Sn, -1.2 to -0.3 eV for Ti, -1.1 to -0.3 eV for Cr, +0.3 to +0.4 eV for Fe and +0.2 to +0.9 eV for Co (at most 0.3%), and no other element was tested. A distance between such a line and another element's has that error too, and shifts between like compounds should be surer. On the molecules by which we chose the PAW files, r²SCAN's shifts differed on average from those of all-electron PySCF, whose whole core relaxes, by 0.19 eV for Ta (6%; 3 molecules; 0.07 eV in the final-state part alone), 0.04 eV for N (1%; 8 molecules; 0.02 eV in the final-state part alone), 0.05 eV for C (1%; 10 molecules; 0.03 eV in the final-state part alone) and 0.07 eV for W (1%; 4 molecules; 0.03 eV in the final-state part alone). In tests on Al, Cu or Ru, a line moved by 0.02 eV on average and 0.07 at most with the holes twice as far apart, at the same coverage (6 holes, in PBEsol); by 0.01 eV on average and 0.02 at most with a finer k-mesh (6 holes, in PBEsol); by 0.04 eV on average and 0.14 at most with a cutoff of 600 eV and exact projectors (6 holes, in r²SCAN). At the top of a tall species the holes' distance moved one by 0.11 eV. No thicker slab of a metal was tested. No shift of a surface species from a free molecule was checked against measurements, and such a one also has the error of the face's vacuum level. The lines are for this coverage, and include the field of the species in the other cells. In three PBEsol tests outside metals, a quarter of the coverage moved a line by 0.14 to 0.37 eV, or 14 to 27% of the species' change to the vacuum level. A line also depends on its structure: bonds 0.02 Å shorter moved one molecule's Hf 4f by 0.22 eV.", "doubts_on_the_structure": ["Each line's atom is described by its bonds in the structure that was used."], "substrate": {"about": "Its own lines are of a hole in a supercell of 64 atoms of the bulk crystal, at the slab's calculated lattice. The scales' crystals have lattices of their own, so even a pure metal's line can differ a little from the one that sets its scale.", "binding_energy_eV": {"W 4f7/2": {"r²SCAN": 31.39, "RPBE": 31.39, "PBEsol": 31.39}}, "clean_face's_work_function_eV": {"r²SCAN": 4.92, "RPBE": 4.68, "PBEsol": 4.92}, "work_function_with_the_species_in_r²SCAN_eV": 2.74}, "lines": [{"line": "Ta 4f7/2", "atom": "Ta1", "which_is": "Ta in C8H24N4Ta, bonded to 4 N, and to W of the surface", "atoms_like_it_with_itself": 1, "bond_lengths_ang": {"N": [2.05, 2.07, 2.08, 2.15], "surface W": [2.82]}, "height_over_the_clean_face's_outermost_heavy_atom_ang": 2.6, "binding_energy_eV": {"r²SCAN": 23.9, "RPBE": 23.72, "PBEsol": 23.65}, "shifts": [{"from": "free Ta(NMe2)5's Ta bonded to 5 N", "eV": {"r²SCAN": -0.56, "RPBE": -0.6, "PBEsol": -0.33}, "initial-state_part_in_r²SCAN_eV": 1.93, "final-state_part_in_r²SCAN_eV": -2.49}], "in_r²SCAN": {"bader_charge_without_and_with_the_hole_e": [1.95, 1.43], "species'_gain_of_bader_electrons_with_the_hole": 1.23, "correction_for_the_hole's_images_already_included_eV": 0.0}}, {"line": "N 1s", "atom": "N2", "which_is": "N in C2H6N, bonded to 2 C, and to 2 W of the surface", "atoms_like_it_with_itself": 1, "bond_lengths_ang": {"C": [1.46, 1.46], "surface W": [2.2, 2.24]}, "height_over_the_clean_face's_outermost_heavy_atom_ang": 1.8, "binding_energy_eV": {"r²SCAN": 398.77, "RPBE": 398.81, "PBEsol": 398.96}, "shifts": [{"from": "free Ta(NMe2)5's N bonded to 2 C and Ta (the mean of 5 such atoms, at 402.88 eV in r²SCAN, which lie from 402.74 to 403.32)", "eV": {"r²SCAN": 0.8, "RPBE": 0.66, "PBEsol": 0.82}, "initial-state_part_in_r²SCAN_eV": 2.85, "final-state_part_in_r²SCAN_eV": -2.05}], "in_r²SCAN": {"bader_charge_without_and_with_the_hole_e": [-1.26, -1.21], "species'_gain_of_bader_electrons_with_the_hole": 0.61, "correction_for_the_hole's_images_already_included_eV": 0.0}}, {"line": "C 1s", "atom": "C3", "which_is": "C in C2H6N, bonded to 3 H and N", "atoms_like_it_with_itself": 2, "bond_lengths_ang": {"H": [1.09, 1.1, 1.1], "N": [1.46]}, "height_over_the_clean_face's_outermost_heavy_atom_ang": 2.8, "binding_energy_eV": {"r²SCAN": 285.57, "RPBE": 285.52, "PBEsol": 285.5}, "shifts": [{"from": "free Ta(NMe2)5's C bonded to 3 H and N", "eV": {"r²SCAN": -0.18, "RPBE": -0.38, "PBEsol": -0.23}, "initial-state_part_in_r²SCAN_eV": 2.1, "final-state_part_in_r²SCAN_eV": -2.28}], "in_r²SCAN": {"bader_charge_without_and_with_the_hole_e": [0.37, -0.76], "species'_gain_of_bader_electrons_with_the_hole": 0.61, "range_of_the_like_atoms'_initial-state_shifts_from_this_one_eV": [0.0, 0.33], "correction_for_the_hole's_images_already_included_eV": -0.01}}, {"line": "N 1s", "atom": "N4", "which_is": "N in C8H24N4Ta, bonded to 2 C and Ta, and to W of the surface", "atoms_like_it_with_itself": 3, "bond_lengths_ang": {"C": [1.47, 1.47], "Ta": [2.08], "surface W": [2.31]}, "height_over_the_clean_face's_outermost_heavy_atom_ang": 2.4, "binding_energy_eV": {"r²SCAN": 399.2, "RPBE": 399.22, "PBEsol": 399.36}, "shifts": [{"from": "free Ta(NMe2)5's N bonded to 2 C and Ta (the mean of 5 such atoms, at 402.88 eV in r²SCAN, which lie from 402.74 to 403.32)", "eV": {"r²SCAN": 1.23, "RPBE": 1.07, "PBEsol": 1.22}, "initial-state_part_in_r²SCAN_eV": 3.25, "final-state_part_in_r²SCAN_eV": -2.02}], "in_r²SCAN": {"bader_charge_without_and_with_the_hole_e": [-1.27, -1.21], "species'_gain_of_bader_electrons_with_the_hole": 0.72, "range_of_the_like_atoms'_initial-state_shifts_from_this_one_eV": [-0.04, 0.05], "correction_for_the_hole's_images_already_included_eV": -0.01}}, {"line": "N 1s", "atom": "N5", "which_is": "N in C8H24N4Ta, bonded to 2 C and Ta", "atoms_like_it_with_itself": 1, "bond_lengths_ang": {"C": [1.44, 1.45], "Ta": [2.05]}, "height_over_the_clean_face's_outermost_heavy_atom_ang": 4.6, "doubt": "With a hole in every cell the work function is under 2 eV, so the species probably draws too many electrons. In one such test, putting the holes twice as far apart cut those by 30%, and the line by 0.11 eV. The hole draws much of an electron from the slab, although it lies over 4 Å above the surface. That state may be weak in a spectrum, whose main line would then lie higher.", "binding_energy_eV": {"r²SCAN": 398.6, "RPBE": 398.57, "PBEsol": 398.73}, "shifts": [{"from": "free Ta(NMe2)5's N bonded to 2 C and Ta (the mean of 5 such atoms, at 402.88 eV in r²SCAN, which lie from 402.74 to 403.32)", "eV": {"r²SCAN": 0.63, "RPBE": 0.42, "PBEsol": 0.6}, "initial-state_part_in_r²SCAN_eV": 2.24, "final-state_part_in_r²SCAN_eV": -1.61}], "in_r²SCAN": {"bader_charge_without_and_with_the_hole_e": [-1.26, -1.18], "species'_gain_of_bader_electrons_with_the_hole": 0.89, "correction_for_the_hole's_images_already_included_eV": -0.08}}, {"line": "C 1s", "atom": "C6", "which_is": "C in C8H24N4Ta, bonded to 3 H and N", "atoms_like_it_with_itself": 8, "bond_lengths_ang": {"H": [1.08, 1.1, 1.12], "N": [1.47]}, "height_over_the_clean_face's_outermost_heavy_atom_ang": 2.8, "binding_energy_eV": {"r²SCAN": 285.75, "RPBE": 285.68, "PBEsol": 285.66}, "shifts": [{"from": "free Ta(NMe2)5's C bonded to 3 H and N", "eV": {"r²SCAN": -0.01, "RPBE": -0.23, "PBEsol": -0.07}, "initial-state_part_in_r²SCAN_eV": 2.39, "final-state_part_in_r²SCAN_eV": -2.4}], "in_r²SCAN": {"bader_charge_without_and_with_the_hole_e": [0.28, -0.81], "species'_gain_of_bader_electrons_with_the_hole": 0.69, "range_of_the_like_atoms'_initial-state_shifts_from_this_one_eV": [-0.2, 0.13], "correction_for_the_hole's_images_already_included_eV": 0.0}}, {"line": "W 4f7/2", "atom": "W7", "which_is": "surface W bonded to 10 W, and to N and Ta of the species", "atoms_like_it_with_itself": 1, "bond_lengths_ang": {"W": "2.72 to 3.24", "species N": [2.24], "species Ta": [2.82]}, "height_over_the_clean_face's_outermost_heavy_atom_ang": 0.2, "binding_energy_eV": {"r²SCAN": 31.2, "RPBE": 31.21, "PBEsol": 31.21}, "shifts": [{"from": "the substrate's own line", "eV": {"r²SCAN": -0.19, "RPBE": -0.18, "PBEsol": -0.18}, "initial-state_part_in_r²SCAN_eV": -0.07, "final-state_part_in_r²SCAN_eV": -0.12}], "in_r²SCAN": {"bader_charge_without_and_with_the_hole_e": [0.16, -0.45], "correction_for_the_hole's_images_already_included_eV": 0.0}}, {"line": "W 4f7/2", "atom": "W8", "which_is": "surface W bonded to H and 10 W", "atoms_like_it_with_itself": 1, "bond_lengths_ang": {"H": [2.2], "W": "2.63 to 3.13"}, "height_over_the_clean_face's_outermost_heavy_atom_ang": -0.1, "binding_energy_eV": {"r²SCAN": 31.02, "RPBE": 31.05, "PBEsol": 31.06}, "shifts": [{"from": "the substrate's own line", "eV": {"r²SCAN": -0.37, "RPBE": -0.34, "PBEsol": -0.33}, "initial-state_part_in_r²SCAN_eV": -0.22, "final-state_part_in_r²SCAN_eV": -0.15}], "in_r²SCAN": {"bader_charge_without_and_with_the_hole_e": [-0.02, -0.6], "correction_for_the_hole's_images_already_included_eV": 0.0}}, {"line": "W 4f7/2", "atom": "W9", "which_is": "surface W bonded to 10 W, and to N of the species", "atoms_like_it_with_itself": 4, "bond_lengths_ang": {"W": "2.73 to 3.24", "species N": [2.31]}, "height_over_the_clean_face's_outermost_heavy_atom_ang": 0.1, "binding_energy_eV": {"r²SCAN": 31.28, "RPBE": 31.28, "PBEsol": 31.29}, "shifts": [{"from": "the substrate's own line", "eV": {"r²SCAN": -0.11, "RPBE": -0.11, "PBEsol": -0.1}, "initial-state_part_in_r²SCAN_eV": -0.01, "final-state_part_in_r²SCAN_eV": -0.1}], "in_r²SCAN": {"bader_charge_without_and_with_the_hole_e": [0.14, -0.47], "range_of_the_like_atoms'_initial-state_shifts_from_this_one_eV": [-0.05, 0.05], "correction_for_the_hole's_images_already_included_eV": 0.0}}], "agreement_of_the_functionals": {"shifts_whose_sign_they_agree_on": 8, "shifts_whose_sign_they_disagree_on": 0, "other_shifts_within_0.1_eV_of_zero_in_one_or_more": 1, "their_mean_span": "0.14 eV, or 32% of the shifts' mean size"}, "clean_face's_top_atoms'_binding_energies_in_r²SCAN_eV": ["W bonded to 10 W, 0.0 Å deep: 31.16", "W bonded to 14 W, 2.2 Å deep: 31.40"], "structure": {"about": "In Å, with z along the outward normal. The atoms with lines are numbered, and the rest of the species and the slab's nearest atoms follow.", "cell_ang": [[10.951, 0.0, 0.0], [-3.65, 10.325, 0.0], [0.0, 0.0, 23.0]], "atoms": ["Ta1 0.00 0.00 0.00", "N2 5.58 3.15 -0.72", "C3 4.54 2.74 0.22", "N4 -1.83 -0.98 -0.13", "N5 0.19 -0.20 2.03", "C6 3.07 -0.66 0.25", "W7 1.32 -0.81 -2.36", "W8 7.77 4.35 -2.61", "W9 -1.43 -0.87 -2.40", "C -3.04 -0.32 0.38", "C -1.84 -2.33 0.47", "H -3.13 -0.46 1.47", "H -3.06 0.73 0.12", "H -3.93 -0.79 -0.07", "H -1.03 -2.95 0.07", "H -2.78 -2.84 0.22", "H -1.74 -2.26 1.56", "C 6.65 3.68 0.12", "H 7.53 4.03 -0.45", "H 7.03 2.92 0.82", "H 6.29 4.54 0.70", "H 3.67 2.38 -0.34", "H 4.19 3.59 0.83", "H 4.90 1.94 0.89", "C -0.87 0.48 2.76", "C 1.06 -0.82 3.01", "H -1.57 0.97 2.09", "H -0.47 1.25 3.43", "H -1.45 -0.22 3.38", "H 1.49 -0.06 3.69", "H 1.88 -1.35 2.55", "H 0.51 -1.53 3.64", "C 1.77 -2.60 0.19", "N 1.78 -1.19 -0.20", "H 0.82 -3.08 -0.03", "H 2.00 -2.75 1.26", "H 2.59 -3.14 -0.34", "H 3.89 -1.23 -0.23", "H 3.18 0.39 -0.02", "H 3.22 -0.77 1.33", "C 1.31 2.55 0.72", "N 0.16 2.07 -0.06", "C -0.99 2.87 0.35", "H 2.14 1.85 0.65", "H 1.64 3.52 0.34", "H 1.03 2.63 1.78", "H -1.08 2.91 1.45", "H -0.88 3.91 -0.01", "H -1.91 2.49 -0.08", "W 4.97 4.33 -2.48", "W 5.95 1.81 -2.48", "W 2.26 -3.42 -2.56", "W 0.45 1.77 -2.37", "W 4.10 -0.81 -2.57", "W 3.16 1.77 -2.62", "W -4.17 -0.80 -2.57", "W 8.65 5.63 -4.73", "W 6.81 3.06 -4.72", "W 8.66 1.75 -2.60", "W 10.48 4.36 -2.59", "W 6.80 6.89 -2.61", "W -2.32 -2.10 -4.72", "W 0.41 -2.09 -4.70", "W -0.46 0.46 -4.69", "W 2.23 0.48 -4.70", "W -3.24 -3.43 -2.58", "W 9.57 3.04 -4.72", "W 13.20 4.34 -2.57", "W 5.90 5.64 -4.73", "W -3.22 0.47 -4.71", "W 3.14 -2.10 -4.70", "W -5.95 -3.40 -2.55"]}, "run_times": ["the ground state of a slab in VASP, in PBEsol and then RPBE and then r²SCAN (110 atoms): 7,980 s on 16 vCPUs (AMD EPYC).", "a core hole of a slab in VASP, in PBEsol and then RPBE and then r²SCAN, 9 runs (110 atoms): 3,307 to 12,503 s each on 16 vCPUs (AMD EPYC, Intel Xeon)."]}